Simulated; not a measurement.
{"formula": "BeI2", "space_group": "Ibam", "property": "relaxed structure and formation energy", "method": {"name": "r²SCAN+rVV10", "program": "our DFT code", "known_error": "On crystals of molecules or chains in our tests, it missed measured formation enthalpies by 0.07 eV per atom and volumes by 3% on average. Its competing phases and elements may have used one too. Put on one zero, their energies agreed within 0.13 meV per atom in nine of ten, but about one magnetic run in fifty ended in another state."}, "notes": ["A learned potential took the relaxation's first steps, and DFT finished it. No distortion of lower symmetry was looked for, except any that an order of spins or orbitals brings, so the crystal may be unstable against one.", "The values with spin–orbit coupling rest on a further run, with no atom moved. All the others leave it out. In our tests on six compounds, our DFT code and VASP differed by 0.01 eV per atom on average in the coupling's effect on the formation energy.", "The hull is built from a list of measured and predicted phases of these elements, in the same method. Most of those were relaxed by a learned potential and then loosely by DFT, which in a few left the potential's cell as it was.", "The formation energy is relative to hcp Be and solid I₂.", "A real form can lie above another if it is made at high pressure or temperature. DFT can also misrank two forms, as r²SCAN puts rutile above anatase, and hcp Co above bcc.", "The list of phases keeps few compounds that are far from stable, so others may well be bound, and the lowest mixture would then be lower.", "The gap of a halide in r²SCAN+rVV10 is typically 25 to 35% too narrow, by our tests.", "With spin–orbit coupling a gap in r²SCAN+rVV10 is usually too narrow, so it needn't be nearer the real one than the gap without."], "structure": {"cell": {"a": 5.985, "b": 11.329, "c": 6.01}, "sites": [["Be", "4a", 0, 0, 0.25], ["I", "8j", 0.224, 0.1186, 0]], "relaxed_in": "r²SCAN+rVV10", "before_relaxation": {"source": "a measured one from the Crystallography Open Database", "space_group": "Ibam", "cell": {"a": 6.025, "b": 11.316, "c": 6.035}, "sites": [["Be", "4a", 0, 0, 0.25], ["I", "8j", 0.2213, 0.1181, 0]]}}, "values": {"formation_energy_eV_per_atom": -0.637, "energy_above_hull_meV_per_atom": 13, "cohesive_energy_eV_per_atom": 2.9, "band_gap_eV": 4.21, "gap_is_direct": false, "least_direct_gap_eV": 4.45, "density_g_per_cm3": 4.28, "volume_Å3_per_atom": 33.96, "magnetic_order": "none", "formation_energy_with_spin_orbit_eV_per_atom": -0.618, "band_gap_with_spin_orbit_eV": 3.87, "least_direct_gap_with_spin_orbit_eV": 4.09, "dimensions_of_bonding": 1, "is_polar": false, "nearest_neighbours_Å": {"Be–I": 2.42}, "neighbours": {"Be": "4 I at 2.42 Å [BeI₄ tetrahedron, angles 103 to 113°]", "I": "2 Be at 2.42 Å (77° apart)"}, "shortest_distances_of_other_pairs_Å": {"Be–Be": 3.01}, "lowest_mixture_of_other_formulas": [{"formula": "I2", "share_of_atoms": 0.667}, {"formula": "Be", "share_of_atoms": 0.333}], "energy_above_that_mixture_meV_per_atom": -637}, "measured": ["Measured at an unlisted temperature: a = 6.025 Å, b = 11.316 Å and c = 6.035 Å (Zhurnal Neorganicheskoi Khimii 45, 1619, 2000; COD 1526852). The relaxed volume is 1.0% smaller. In the measured cell, the relaxed fractional coordinates put every atom within 0.02 Å of its measured place.", "Measured on BeI2 (phase not stated): cohesive energy 165.6 kcal/mol (298 K).", "Measured on BeI2 (phase not stated): cohesive energy 179.9 kcal/mol.", "Measured: density 4.325 g/cm³ (orthorhombic, 298 K).", "Measured on BeI2 (phase not stated): formation enthalpy -189 kJ/mol (298 K).", "Measured on BeI2 (phase not stated): formation enthalpy -188.7 kJ/mol (298 K).", "Measured on BeI2 (phase not stated): formation enthalpy -192.5 kJ/mol (298.15 K).", "Measured: volume 34.29 Å³/atom (diffraction)."], "notes_on_the_results": {"notes": ["Through its 4 I, Be shares edges with 2 Be.", "The strongest bonds, judged by their lengths, form chains, and the shortest contact between those is I–I at 4.22 Å.", "The crystal lies 13 meV per atom above another structure of this formula, a measured one (COD 1526855) in space group I4_1/acd. That structure has a formation energy of −0.650 eV per atom and 33.1 Å³ per atom, and is listed with 48 atoms in its primitive cell. On its own mesh of k-points, that structure's gap is 4.4 eV in r²SCAN+rVV10.", "No moments survive from a start with parallel spins.", "The band gap is indirect, from a point near k = (0.56, 0, 0) to a point near k = (0, 1, 0.14). The least direct gap lies at Γ. Here k is in the reciprocal axes of the conventional cell."]}, "run_times": {"relaxation_and_ground_state": ["Our DFT code, r²SCAN+rVV10 single point, 2 runs (6 atoms): 8 s (32 k-points) and 10 s (48 k-points, spin-polarised) on 4 vCPUs (AMD EPYC).", "Our DFT code, r²SCAN+rVV10 relaxation (6 atoms, 48 k-points, 7 steps): 12 s on 4 vCPUs (AMD EPYC).", "Our DFT code, r²SCAN+rVV10 relaxation (6 atoms, 200 k-points, 2 steps): 6 s on 16 vCPUs (AMD EPYC).", "Our DFT code, r²SCAN+rVV10 single point with band energies, 3 runs (6 atoms, 48 k-points): from 8 s (bands at 11 k-points) to 15 s (bands at 77 k-points) on 4 vCPUs (AMD EPYC), summing to 34 s.", "Our DFT code, r²SCAN+rVV10+SOC single point with band energies (6 atoms, 32 k-points, bands at 11 k-points): 13 s on 4 vCPUs (AMD EPYC).", "Our DFT code, r²SCAN+rVV10+SOC single point with band energies (6 atoms, 32 k-points, with a search for the band edges over many further k-points): 9 s on 16 vCPUs (AMD EPYC).", "Together these used 9.1 vCPU-minutes."]}}